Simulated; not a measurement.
{"formula": "Zr2SiSb3", "space_group": "P-4m2", "property": "Mössbauer parameters", "of": {"nucleus": "121Sb"}, "method": {"name": "r²SCAN", "program": "dft", "known_error": "In our tests its isomer shifts missed 16 measured ones by 0.5 mm/s on average, and its quadrupole couplings missed 83 measured ones of various elements, three of them Sb's, by 10% in the median."}, "notes": ["The parameters are for atoms at rest. Velocities are for the γ ray of 37.13 keV. The coupling is eQVzz, for the ground level's tabulated quadrupole moment Q of −543 mb (Stone, IAEA, INDC(NDS)-0833, 2021). A site's number counts its element's sites in the structure's order.", "The isomer shift is against InSb, from the density at the nucleus by a straight line that is fitted to the measured shifts of 16 sites. In our tests that line put InSb itself at +0.47 mm/s, and not at zero. How well it ranks similar crystals hasn't been tested.", "Spin–orbit coupling is left out, which can move the gradients at and beside Sb. In our tests it moved some heavy elements' by next to nothing, and Bi's in Bi₂Se₃ by over half."], "values": {"sites": {"Sb1": {"isomer_shift_mm_per_s": 1.1, "quadrupole_coupling_mm_per_s": 12.44, "Vzz_1e21_V_per_m2": -28.4, "asymmetry": 0, "Vzz_axis": "along c"}, "Sb2": {"isomer_shift_mm_per_s": 0.39, "quadrupole_coupling_mm_per_s": -2.72, "Vzz_1e21_V_per_m2": 6.2, "asymmetry": 0.1, "Vzz_axis": "along c (towards a neighbouring Zr)"}}, "mean_isomer_shift_mm_per_s": 0.63}, "structure": {"cell": {"a": 3.912, "c": 8.7}, "sites": [["Zr", "2g", 0, 0.5, 0.2538], ["Si", "1a", 0, 0, 0], ["Sb", "1b", 0.5, 0.5, 0], ["Sb", "2g", 0, 0.5, 0.6129]], "relaxed_in": "r²SCAN", "starting_structure": "a calculated one, made by putting other elements into a structure from the Materials Project or the Crystallography Open Database and relaxing it with the learned potential PET-OMat"}, "ground_state": {"method": "r²SCAN", "program": "dft", "energy_above_hull_meV_per_atom": 13, "magnetic_order": "none"}, "notes_on_the_results": {"notes": ["By Löwdin's projections, Sb1's valence shell holds 1.48 s and 3.34 p electrons, of which the p orbital along the axis of Vzz holds 1.32 electrons, and the two across it 1.01 each on average; Sb2's valence shell holds 1.61 s and 3.52 p electrons, of which the p orbital along the axis of Vzz holds 1.15 electrons, and the two across it 1.18 each on average. These counts move charge from anions to cations, so they compare only between sites with like neighbours, and to about 0.03 electron. In our tests such counts followed large changes of a gradient, but not always those of about 10%. In a few test crystals an s electron was worth about −19 mm/s of shift, and a p electron +1."]}, "run_times": {"this_property": ["r²SCAN single point with electric field gradients (6 atoms, 2,904 k-points): 11 s on 16 vCPUs (AMD EPYC).", "r²SCAN single point with electric field gradients (6 atoms, 1,280 k-points): 22 s on 4 vCPUs (AMD EPYC).", "r²SCAN single point (6 atoms, 648 k-points): 20 s on 4 vCPUs (AMD EPYC).", "Together these used 5.7 vCPU-minutes."]}}